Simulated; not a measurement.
{"material": "amorphous Sc₀.₈B₀.₂O₁.₅ on 4H-SiC", "family": "amorphous insulators on GaN and silicon carbide", "design": {"channel": "4H-SiC", "host": "Sc", "guest": "B", "share": 0.2, "nitrogen": 0}, "what": "one cell of amorphous Sc₀.₈B₀.₂O₁.₅", "formula": "Sc35B9O66", "method": "Quenched from the melt with the learned potential PET-MAD, which also gave the vibrations, and relaxed with its cell in r²SCAN (our DFT code). The gap with vibrations is from one snapshot, so its difference from the gap at rest is noisy. A gap is at Γ. It passes over one filled level for every 20 anions, and up to as many empty ones that are spread over fewer than ten atoms. Our DFT code is version 0.2.0, and VASP is version 6.6.1, in our patched build r10. PET-MAD gives forces in two ways, as the gradient of its energy and by a quicker direct prediction, which needn't agree with it. This cell was quenched with the gradient, and the glasses in the method's own check against measurements with the direct forces. The optical permittivity is from r²SCAN in VASP.", "check_against_measurements": {"summary": "Barriers for holes were compared with 18 photoemission values from three groups, mostly of simple oxides on GaN. A change of insulator within one group's values was 0.63 eV off, against 1.03 eV for predicting no change, but among the metal oxides alone it was hardly better than predicting no change. Barriers for electrons failed the same check (1.6 eV off, no better than no change), and oxynitrides, the interface's own dipole and the other properties are unchecked.", "properties": {"barrier for holes": {"bar": "missed, with an error in a change of 0.63 eV, where 0.5 was allowed and predicting no change gives 1.03", "least_change_taken_as_resolved": "0.65 eV"}}, "failed": {"barrier for electrons": "an error in a change of 1.63 eV, against a bar of 0.50 and 1.60 for predicting no change"}}, "known_limit": "Against 12 measured cases on GaN and SiC, ten of this method's conduction edges were within about 0.8 eV, as often high as low. MgO's was about 3 eV too low, and that of an oxide of Al and Ti 1.5 eV too high. So a change in the barrier for electrons between insulators was no better than predicting none.", "caveats": ["By our own rule, a cell is partly crystallised if its cations' strongest Bragg peak is over half a perfect crystal's. Glassy ones have 0.15 to 0.4 of it, and some lie between.", "The hybrid's gaps of these glasses can miss those of real films by about 2 eV either way. Silica's is 9.9 eV against a measured 8.9 (Afanas'ev and Stesmans, 2000), and MgO's barriers on GaN are 2.3 eV for holes and 0.1 for electrons, against a measured 1.2 and 2.8 (Supardan and colleagues, 2019)."], "quench_ps": 14.1, "partly_crystallised": false, "density_g_cm3": 3.417, "optical_permittivity_zz": 3.873, "gap_ev": {"r2scan": 4.337, "hse06": 5.599, "dielectric_dependent_pbe0": 6.455, "dielectric_dependent_pbe0_with_vibrations": 6.116}, "cations": {"B": {"anions_around": 3.222, "median_bond_angstrom": 1.382}, "Sc": {"anions_around": 5.943, "median_bond_angstrom": 2.113}}, "largest_force_left_ev_angstrom": 0.045, "structure_from_learned_potential": {"lattice_angstrom": [[11.015, 0.0, 0.0], [0.0, 11.015, 0.0], [0.0, 0.0, 11.015]], "sites_fractional": [["O", 0.3914, 0.9689, 0.0453], ["Sc", 0.8839, 0.7278, 0.297], ["O", 0.887, 0.2387, 0.9524], ["O", 0.2667, 0.1198, 0.6436], ["O", 0.8889, 0.2914, 0.5689], ["Sc", 0.0318, 0.4816, 0.1473], ["Sc", 0.6398, 0.5523, 0.4337], ["Sc", 0.5832, 0.2091, 0.8939], ["Sc", 0.1791, 0.7857, 0.9659], ["O", 0.6528, 0.3618, 0.4899], ["Sc", 0.4051, 0.0102, 0.5643], ["O", 0.4618, 0.0935, 0.2534], ["O", 0.5466, 0.6989, 0.522], ["O", 0.6981, 0.1809, 0.3708], ["O", 0.5909, 0.8617, 0.8477], ["O", 0.1831, 0.112, 0.235], ["Sc", 0.1707, 0.1273, 0.4184], ["O", 0.7076, 0.6902, 0.3316], ["Sc", 0.7315, 0.5931, 0.9705], ["O", 0.3583, 0.4548, 0.1323], ["B", 0.1439, 0.8217, 0.2403], ["Sc", 0.0642, 0.8182, 0.4612], ["Sc", 0.3261, 0.5879, 0.2639], ["O", 0.9904, 0.124, 0.3862], ["O", 0.7177, 0.5571, 0.6041], ["O", 0.6126, 0.2406, 0.084], ["O", 0.7256, 0.1223, 0.8322], ["Sc", 0.3618, 0.7333, 0.5534], ["O", 0.8376, 0.9228, 0.8509], ["O", 0.8696, 0.8499, 0.4536], ["Sc", 0.7583, 0.3904, 0.6533], ["B", 0.3598, 0.6446, 0.8272], ["O", 0.625, 0.5828, 0.8307], ["O", 0.2506, 0.1993, 0.9567], ["O", 0.1638, 0.324, 0.4907], ["Sc", 0.1473, 0.9905, 0.6914], ["O", 0.0468, 0.1402, 0.738], ["B", 0.9741, 0.6776, 0.0114], ["O", 0.4379, 0.3319, 0.8994], ["O", 0.6621, 0.9799, 0.0193], ["B", 0.6433, 0.8677, 0.9645], ["O", 0.9861, 0.6354, 0.4034], ["O", 0.2056, 0.948, 0.8741], ["O", 0.5895, 0.8932, 0.2523], ["Sc", 0.8447, 0.1415, 0.4814], ["Sc", 0.0725, 0.2192, 0.9053], ["B", 0.6791, 0.3041, 0.3824], ["B", 0.8655, 0.8812, 0.5802], ["O", 0.9953, 0.8021, 0.9811], ["O", 0.8085, 0.4236, 0.9899], ["O", 0.9158, 0.3889, 0.7982], ["Sc", 0.7002, 0.9801, 0.7293], ["O", 0.3615, 0.1537, 0.436], ["Sc", 0.4924, 0.4554, 0.7785], ["Sc", 0.6035, 0.8529, 0.4345], ["O", 0.0966, 0.6167, 0.0146], ["O", 0.9537, 0.3224, 0.2004], ["O", 0.027, 0.8517, 0.2701], ["Sc", 0.3965, 0.8991, 0.2251], ["O", 0.4232, 0.641, 0.716], ["O", 0.9096, 0.6406, 0.1234], ["O", 0.4164, 0.8752, 0.428], ["O", 0.9073, 0.625, 0.899], ["Sc", 0.3293, 0.2269, 0.7731], ["B", 0.8659, 0.3519, 0.9073], ["O", 0.8157, 0.1125, 0.1543], ["O", 0.3483, 0.7457, 0.8955], ["O", 0.3124, 0.5383, 0.4533], ["O", 0.095, 0.3897, 0.9995], ["O", 0.4123, 0.7282, 0.1773], ["Sc", 0.0698, 0.5078, 0.8507], ["O", 0.9916, 0.862, 0.6373], ["B", 0.1181, 0.6372, 0.6639], ["Sc", 0.6336, 0.0662, 0.181], ["O", 0.4631, 0.0959, 0.8015], ["O", 0.0372, 0.0818, 0.0294], ["Sc", 0.2863, 0.3905, 0.9861], ["O", 0.507, 0.5484, 0.306], ["O", 0.1683, 0.3458, 0.7871], ["O", 0.0721, 0.5218, 0.6468], ["Sc", 0.3494, 0.3572, 0.4853], ["Sc", 0.7859, 0.3006, 0.1332], ["O", 0.1549, 0.5047, 0.2688], ["O", 0.1652, 0.9658, 0.4986], ["Sc", 0.5272, 0.4053, 0.1803], ["O", 0.2113, 0.7573, 0.3234], ["Sc", 0.6308, 0.6935, 0.6908], ["O", 0.2004, 0.8652, 0.1368], ["O", 0.5841, 0.9706, 0.5746], ["O", 0.6382, 0.341, 0.7732], ["O", 0.171, 0.6936, 0.5661], ["O", 0.3428, 0.8781, 0.671], ["Sc", 0.9286, 0.7855, 0.7989], ["Sc", 0.0567, 0.3037, 0.6469], ["Sc", 0.1245, 0.5243, 0.447], ["Sc", 0.8389, 0.0555, 0.9663], ["O", 0.3153, 0.5344, 0.8655], ["B", 0.4269, 0.181, 0.3313], ["O", 0.4051, 0.3524, 0.6517], ["Sc", 0.5865, 0.6917, 0.1862], ["O", 0.7788, 0.8036, 0.6581], ["O", 0.4492, 0.3029, 0.3233], ["O", 0.6719, 0.7643, 0.0275], ["Sc", 0.4008, 0.9285, 0.8621], ["Sc", 0.9987, 0.1439, 0.2037], ["O", 0.697, 0.3809, 0.2837], ["O", 0.6216, 0.5358, 0.0973], ["Sc", 0.2233, 0.0499, 0.0589], ["O", 0.8296, 0.0075, 0.5974], ["O", 0.1109, 0.6872, 0.7779]]}, "structure_after_r2scan": {"lattice_angstrom": [[11.189, -0.084, -0.204], [-0.084, 11.039, -0.175], [-0.204, -0.175, 10.734]], "sites_fractional": [["O", 0.3881, 0.9739, 0.044], ["Sc", 0.8798, 0.7266, 0.292], ["O", 0.8842, 0.2389, 0.9588], ["O", 0.2574, 0.1219, 0.6327], ["O", 0.8823, 0.2951, 0.5701], ["Sc", 0.0254, 0.4871, 0.1517], ["Sc", 0.6443, 0.5499, 0.4293], ["Sc", 0.5787, 0.2072, 0.8911], ["Sc", 0.1793, 0.784, 0.9614], ["O", 0.6403, 0.3584, 0.4973], ["Sc", 0.4082, 0.0125, 0.5718], ["O", 0.4671, 0.092, 0.2568], ["O", 0.5468, 0.6967, 0.5233], ["O", 0.6992, 0.1862, 0.3659], ["O", 0.5934, 0.8596, 0.8423], ["O", 0.1852, 0.116, 0.2382], ["Sc", 0.18, 0.1244, 0.4283], ["O", 0.7064, 0.6894, 0.33], ["Sc", 0.7393, 0.5928, 0.9785], ["O", 0.3587, 0.4547, 0.1298], ["B", 0.146, 0.8163, 0.2392], ["Sc", 0.0672, 0.8106, 0.4576], ["Sc", 0.3282, 0.5874, 0.2612], ["O", 0.0001, 0.133, 0.3974], ["O", 0.7258, 0.5581, 0.6025], ["O", 0.6164, 0.237, 0.0869], ["O", 0.7196, 0.1187, 0.8367], ["Sc", 0.3642, 0.7286, 0.5509], ["O", 0.8375, 0.9226, 0.854], ["O", 0.8801, 0.8458, 0.4468], ["Sc", 0.7542, 0.3922, 0.6602], ["B", 0.3646, 0.6453, 0.8286], ["O", 0.6358, 0.5777, 0.8285], ["O", 0.2428, 0.1998, 0.9529], ["O", 0.1705, 0.3294, 0.4885], ["Sc", 0.1435, 0.9904, 0.689], ["O", 0.0457, 0.1423, 0.7282], ["B", 0.9729, 0.6823, 0.0078], ["O", 0.4356, 0.3292, 0.9077], ["O", 0.6654, 0.9762, 0.0244], ["B", 0.6448, 0.8648, 0.9642], ["O", 0.9857, 0.6205, 0.3822], ["O", 0.2019, 0.9453, 0.8716], ["O", 0.5885, 0.8925, 0.2531], ["Sc", 0.8486, 0.1421, 0.4774], ["Sc", 0.0651, 0.2209, 0.902], ["B", 0.6738, 0.3071, 0.3872], ["B", 0.8697, 0.8813, 0.5749], ["O", 0.9989, 0.805, 0.9798], ["O", 0.8195, 0.4271, 0.0076], ["O", 0.909, 0.388, 0.8065], ["Sc", 0.7063, 0.9778, 0.7249], ["O", 0.3691, 0.1562, 0.4394], ["Sc", 0.4929, 0.4557, 0.7902], ["Sc", 0.5986, 0.8504, 0.437], ["O", 0.0905, 0.6195, 0.0184], ["O", 0.9544, 0.3289, 0.2129], ["O", 0.0303, 0.8429, 0.2649], ["Sc", 0.3987, 0.9009, 0.2228], ["O", 0.428, 0.6405, 0.7187], ["O", 0.9025, 0.6479, 0.1144], ["O", 0.4159, 0.8723, 0.4279], ["O", 0.9047, 0.6276, 0.8895], ["Sc", 0.3229, 0.2292, 0.7701], ["B", 0.8662, 0.3526, 0.9188], ["O", 0.8213, 0.1143, 0.1653], ["O", 0.3467, 0.7491, 0.8949], ["O", 0.3173, 0.544, 0.4551], ["O", 0.0896, 0.3925, 0.0009], ["O", 0.41, 0.7276, 0.1749], ["Sc", 0.057, 0.5087, 0.851], ["O", 0.9934, 0.8644, 0.639], ["B", 0.1156, 0.6336, 0.6644], ["Sc", 0.6358, 0.0672, 0.1877], ["O", 0.4528, 0.095, 0.7894], ["O", 0.0351, 0.0858, 0.0292], ["Sc", 0.2788, 0.3923, 0.9809], ["O", 0.5068, 0.5488, 0.3021], ["O", 0.1638, 0.3503, 0.7872], ["O", 0.0648, 0.5193, 0.6433], ["Sc", 0.3541, 0.3629, 0.4827], ["Sc", 0.7866, 0.3012, 0.1464], ["O", 0.1634, 0.4955, 0.2629], ["O", 0.1651, 0.9576, 0.4942], ["Sc", 0.5242, 0.4022, 0.1719], ["O", 0.2082, 0.7459, 0.3225], ["Sc", 0.6363, 0.6912, 0.6926], ["O", 0.2048, 0.8666, 0.1409], ["O", 0.5848, 0.9747, 0.5751], ["O", 0.6341, 0.3392, 0.779], ["O", 0.1692, 0.688, 0.5676], ["O", 0.3444, 0.8782, 0.6703], ["Sc", 0.9282, 0.7884, 0.7968], ["Sc", 0.0572, 0.306, 0.6354], ["Sc", 0.129, 0.5224, 0.4406], ["Sc", 0.8369, 0.0573, 0.9741], ["O", 0.3258, 0.5361, 0.8701], ["B", 0.4303, 0.1817, 0.3326], ["O", 0.401, 0.3543, 0.6567], ["Sc", 0.581, 0.6896, 0.1823], ["O", 0.7812, 0.8046, 0.648], ["O", 0.4486, 0.3032, 0.3193], ["O", 0.6702, 0.762, 0.0273], ["Sc", 0.4006, 0.9273, 0.8599], ["Sc", 0.0049, 0.1534, 0.2096], ["O", 0.694, 0.3888, 0.2927], ["O", 0.6183, 0.5314, 0.0905], ["Sc", 0.2194, 0.0527, 0.058], ["O", 0.8316, 0.0057, 0.59], ["O", 0.1091, 0.6854, 0.7814]]}, "run_times": ["r²SCAN and HSE06 on the channel's crystal in our DFT code (8 atoms): 8 s on 16 vCPUs (Intel Xeon).", "melt and quench of the insulator on the channel with PET-MAD, 10 runs (280 atoms): 692 to 1,556 s each on 16 vCPUs (AMD EPYC, Intel Xeon).", "r²SCAN relaxation of the stack in our DFT code, 10 runs (376 atoms): 175 to 470 s each on 16 vCPUs (Intel Xeon).", "melt, quench and vibrations of the glass with PET-MAD, on its energy's gradient, 6 runs (110 atoms): 3,380 to 3,686 s each on 4 vCPUs (AMD EPYC).", "r²SCAN relaxation of the glass in our DFT code, 6 runs (110 atoms): 105 to 406 s each on 16 vCPUs (AMD EPYC, Intel Xeon).", "levels of the glass in our DFT code, once with HSE06 and twice with dielectric-dependent PBE0, 6 runs (110 atoms): 232 to 527 s each on 16 vCPUs (AMD EPYC, Intel Xeon)."]}